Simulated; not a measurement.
{"material": "amorphous SiO₂/largely crystalline HfO₂ with an oxide layer of 75% Ca and 25% W", "family": "dipole layers between amorphous silica and largely crystalline hafnia", "design": {"dopant": "W", "codopant": "Ca", "share": 75}, "added_cations_1e14_per_cm2": {"Ca": 5.44, "W": 1.81}, "method": "Learned potentials made this structure. NEP89 quenched the two films, and PET-MAD relaxed them, and then, with every mass set to 25 u, melted the middle of the stack at 5000 K, held it at 3200 K for 4.5 ps, cooled it to 1400 K in 9 ps and then to 100 K, and relaxed it. r²SCAN at 500 eV (PAW, Γ point, dipole correction) then relaxed it for up to 12 steps, towards 0.12 eV/Å. Atoms tagged 0 stayed where the potentials put them, and those tagged 2 moved as one body. The undoped stacks' and crystalline oxides' values were calculated beforehand in the DFT code, with the same PAW files. A threshold shift is the vacuum step of a blank, which is the same stack with a layer of HfO₂, less this stack's.", "check_against_measurements": "This method missed its check: for six elements, differences between mean shifts were 0.32 V off, where 0.25 was allowed and predicting no change gives 0.44. That supports a large change's direction, and not its size. The other quantities are unchecked. No measured shift was compared for Ca. No measured shift was compared for W.", "limits": "There is no silicon channel, gate metal or fixed charge, and the layer was put at the interface by hand. The potentials have no explicit long-range electrostatics. PET-MAD's energies favour large dipoles more than r²SCAN's do, so it probably exaggerates differences between layers. The slab's free faces can set its gap. The melt's height is fixed by an assumed volume for each oxide, which the added thickness mostly repeats.", "note": "This is one small glass. Its step scatters from glass to glass by 0.6 to 1.2 V, depending on the layer, so only the mean of many is a prediction. A state's shares are as the DFT code divides it among the atoms, and another division would give other shares.", "zero_of_the_shifts": "The blank only adds HfO₂ to HfO₂, which should shift nothing, yet its vacuum step lies 0.26 ± 0.05 V from that of the stack with no layer, for an unknown cause. So the zero of these shifts is unsure by about that much, and those from the blank were mostly more negative than the measured ones.", "threshold_shift_of_all_cells_V": {"mean": -0.67, "standard_error": 0.084, "cells": 128, "mean_from_the_stack_with_no_layer": -0.406}, "r2SCAN": {"vacuum_step_hafnia_less_silica_eV": -2.094, "slab_gap_eV": 2.783, "highest_filled_state_shares": {"O": 0.95, "Si": 0.04, "Hf": 0.0, "W": 0.0, "Ca": 0.0}, "lowest_empty_state_shares": {"O": 0.38, "Si": 0.0, "Hf": 0.05, "W": 0.55, "Ca": 0.02}, "threshold_shift_V": 0.236, "largest_force_left_eV_per_angstrom": 0.119, "dopants": {"Ca": {"effective_coordination_number": 4.66, "oxygen_bond_angstrom": 2.323, "share_of_its_oxygens_on_Si": 0.39, "share_of_its_oxygens_on_Hf": 0.52}, "W": {"effective_coordination_number": 4.72, "oxygen_bond_angstrom": 1.856, "share_of_its_oxygens_on_Si": 0.09, "share_of_its_oxygens_on_Hf": 0.64}}, "Si_O_Si_bridges": 45, "oxygens_on_one_Si": 7, "O_O_bonds": 0}, "structure_from_the_learned_potentials": {"cell_angstrom": [10.5, 10.5, 29.0], "elements": "O O Si O Si O O O O O Si Si O O O O O O O Si O O Si O O O O O Si O O O O Si O Si O Si O O Si O O O Si O O O Si O Si Si Si Si Si O O O O O O O O O Si Si Si Si O Si O Si Hf O O O Hf Hf O O O O O O Hf Hf O O O O O O O O O O O O O O O Hf Hf O O Hf Hf O O Hf Hf O O O Hf O O Hf Hf Hf O Hf O O O O O Hf O O Hf Hf O Hf O O O O Hf Hf O O Hf Hf O W O O Ca Ca O Ca O O O O O O Ca W O Ca O Ca", "tags": "00010011011110000011101100110101000001010110010010111111110011111000000011221221212122212111122122222211211112222122112211212112221121111212111211111111111111111111", "positions_angstrom": [[3.497, 2.172, 6.24], [4.709, 10.22, 8.567], [0.591, 2.062, 8.602], [7.381, 2.526, 9.294], [2.102, 1.363, 6.25], [1.678, 7.81, 5.142], [2.358, 2.79, 17.629], [3.253, 2.54, 10.065], [9.574, 1.588, 8.258], [8.589, 0.636, 10.569], [6.793, 3.957, 9.697], [9.112, 5.355, 11.464], [5.528, 3.882, 10.734], [1.025, 2.388, 5.585], [9.637, 4.157, 6.333], [4.038, 8.484, 5.794], [7.383, 0.137, 8.209], [5.687, 0.768, 6.4], [4.487, 7.335, 10.971], [3.838, 3.937, 10.608], [9.996, 6.121, 10.344], [10.448, 8.305, 8.875], [4.144, 1.069, 9.527], [7.954, 4.509, 10.708], [1.365, 6.654, 7.523], [8.922, 6.267, 7.954], [8.058, 7.821, 10.031], [2.259, 7.606, 9.785], [2.509, 8.99, 5.9], [8.863, 9.104, 12.209], [2.26, 10.498, 5.375], [2.729, 0.147, 9.986], [4.19, 7.248, 8.171], [8.236, 1.189, 9.077], [9.948, 6.637, 5.608], [6.011, 10.142, 7.542], [7.526, 5.428, 5.913], [3.686, 6.839, 9.658], [5.747, 3.474, 6.315], [1.143, 7.828, 19.761], [4.978, 2.168, 6.855], [8.278, 6.554, 12.3], [9.057, 7.845, 15.212], [4.911, 2.234, 8.498], [9.001, 5.64, 6.462], [6.384, 8.345, 12.244], [5.216, 6.1, 6.275], [1.629, 1.094, 7.799], [9.278, 1.511, 14.714], [0.963, 3.523, 7.962], [4.751, 8.136, 12.377], [9.348, 7.151, 9.242], [4.217, 0.722, 12.389], [1.707, 0.856, 10.997], [7.83, 7.998, 11.651], [3.578, 5.227, 9.637], [3.259, 4.244, 12.072], [0.766, 1.993, 10.227], [6.573, 4.87, 8.368], [2.074, 9.091, 7.453], [5.022, 1.496, 13.516], [5.014, 0.945, 10.959], [0.157, 2.249, 14.686], [2.606, 1.281, 12.323], [9.366, 0.098, 11.881], [6.244, 4.941, 6.761], [4.938, 7.596, 6.803], [1.471, 7.997, 8.448], [6.199, 8.6, 7.075], [1.042, 6.544, 5.924], [1.518, 5.007, 5.64], [0.704, 3.779, 6.36], [9.915, 8.895, 19.74], [1.088, 8.822, 15.776], [6.414, 6.462, 22.042], [9.914, 3.939, 21.853], [4.709, 6.361, 18.534], [8.164, 5.347, 22.335], [8.159, 9.226, 23.788], [8.259, 10.316, 20.185], [6.414, 3.938, 21.851], [8.089, 5.031, 20.101], [2.913, 6.462, 22.044], [4.662, 7.804, 19.936], [4.663, 5.348, 22.334], [1.162, 0.099, 22.32], [8.167, 6.787, 23.855], [9.965, 5.186, 18.395], [9.913, 1.219, 22.034], [6.406, 7.457, 18.112], [9.867, 7.684, 17.75], [6.824, 2.424, 17.908], [4.719, 5.078, 20.235], [4.661, 9.227, 23.792], [4.664, 6.786, 23.858], [4.614, 2.562, 19.63], [6.411, 9.19, 21.839], [4.662, 3.973, 23.804], [9.914, 6.464, 22.033], [4.661, 1.531, 23.849], [9.914, 9.193, 21.837], [6.414, 7.937, 23.425], [6.75, 3.752, 16.23], [6.278, 4.909, 18.201], [2.913, 9.188, 21.838], [8.067, 6.179, 18.356], [9.903, 3.689, 19.75], [1.228, 2.504, 19.985], [8.146, 2.497, 20.062], [1.162, 5.347, 22.333], [9.914, 7.935, 23.42], [1.164, 3.973, 23.805], [1.163, 1.531, 23.851], [4.282, 7.256, 13.65], [2.913, 7.936, 23.425], [2.912, 1.214, 22.033], [4.284, 5.706, 16.356], [6.411, 8.96, 19.652], [9.913, 2.68, 23.432], [6.413, 2.68, 23.431], [1.653, 5.649, 16.491], [2.995, 9.071, 19.622], [8.162, 3.973, 23.807], [6.568, 4.35, 14.3], [2.912, 3.938, 21.849], [2.751, 10.475, 18.117], [8.247, 7.774, 19.79], [4.662, 0.098, 22.319], [1.158, 6.786, 23.855], [6.413, 1.214, 22.036], [8.204, 1.089, 18.572], [2.946, 3.624, 19.841], [8.163, 1.531, 23.853], [6.378, 3.597, 19.751], [3.019, 7.61, 18.017], [1.102, 10.365, 20.141], [6.67, 10.268, 18.143], [1.162, 9.226, 23.791], [1.132, 1.14, 18.507], [8.163, 0.101, 22.319], [4.678, 10.264, 20.112], [1.198, 5.054, 20.193], [1.223, 6.246, 18.456], [2.913, 2.68, 23.429], [8.049, 5.258, 16.497], [3.056, 4.214, 16.507], [2.667, 3.972, 14.804], [4.689, 3.233, 16.473], [8.649, 5.631, 14.403], [6.825, 2.494, 12.899], [9.956, 10.187, 18.047], [3.013, 7.48, 15.662], [7.966, 2.317, 15.269], [8.849, 1.075, 13.12], [0.47, 0.016, 11.704], [3.004, 5.053, 18.438], [9.897, 2.258, 18.204], [4.07, 9.595, 12.576], [4.516, 5.023, 13.701], [9.929, 8.93, 16.265], [9.851, 4.56, 12.627], [4.774, 1.143, 17.898], [9.326, 0.055, 15.561], [1.337, 3.291, 13.066]]}, "structure_after_r2SCAN": {"cell_angstrom": [10.5, 10.5, 29.0], "elements": "O O Si O Si O O O O O Si Si O O O O O O O Si O O Si O O O O O Si O O O O Si O Si O Si O O Si O O O Si O O O Si O Si Si Si Si Si O O O O O O O O O Si Si Si Si O Si O Si Hf O O O Hf Hf O O O O O O Hf Hf O O O O O O O O O O O O O O O Hf Hf O O Hf Hf O O Hf Hf O O O Hf O O Hf Hf Hf O Hf O O O O O Hf O O Hf Hf O Hf O O O O Hf Hf O O Hf Hf O W O O Ca Ca O Ca O O O O O O Ca W O Ca O Ca", "tags": "00010011011110000011101100110101000001010110010010111111110011111000000011221221212122212111122122222211211112222122112211212112221121111212111211111111111111111111", "positions_angstrom": [[3.497, 2.172, 6.24], [4.709, 10.22, 8.567], [0.591, 2.062, 8.602], [7.354, 2.487, 9.367], [2.102, 1.363, 6.25], [1.678, 7.81, 5.142], [2.749, 2.59, 17.387], [3.291, 2.531, 10.087], [9.574, 1.588, 8.258], [8.632, 0.555, 10.525], [6.813, 3.961, 9.689], [9.187, 5.32, 11.372], [5.552, 3.927, 10.734], [1.025, 2.388, 5.585], [9.637, 4.157, 6.333], [4.038, 8.484, 5.794], [7.383, 0.137, 8.209], [5.687, 0.768, 6.4], [4.575, 7.291, 10.891], [3.86, 3.954, 10.56], [10.063, 6.121, 10.284], [10.448, 8.305, 8.875], [4.181, 1.06, 9.516], [8.025, 4.485, 10.636], [1.365, 6.654, 7.523], [8.922, 6.267, 7.954], [8.065, 7.787, 9.969], [2.266, 7.591, 9.785], [2.509, 8.99, 5.9], [9.015, 8.982, 12.126], [2.26, 10.498, 5.375], [2.786, 0.14, 9.936], [4.19, 7.248, 8.171], [8.236, 1.189, 9.077], [9.948, 6.637, 5.608], [6.011, 10.142, 7.542], [7.526, 5.428, 5.913], [3.684, 6.817, 9.629], [5.747, 3.474, 6.315], [1.604, 7.587, 19.495], [4.978, 2.168, 6.855], [8.308, 6.486, 12.218], [9.372, 7.704, 15.012], [4.911, 2.234, 8.498], [9.001, 5.64, 6.462], [6.484, 8.413, 12.136], [5.216, 6.1, 6.275], [1.629, 1.094, 7.799], [9.524, 1.351, 14.564], [0.963, 3.523, 7.962], [4.878, 8.1, 12.273], [9.371, 7.145, 9.212], [4.275, 0.643, 12.357], [1.774, 0.825, 10.953], [7.906, 7.948, 11.583], [3.58, 5.206, 9.559], [3.298, 4.319, 12.009], [0.806, 1.974, 10.228], [6.573, 4.87, 8.368], [2.074, 9.091, 7.453], [5.135, 1.349, 13.487], [5.071, 0.926, 10.937], [0.348, 2.174, 14.496], [2.673, 1.216, 12.295], [9.489, -0.028, 11.764], [6.244, 4.941, 6.761], [4.938, 7.596, 6.803], [1.471, 7.997, 8.448], [6.199, 8.6, 7.075], [1.042, 6.544, 5.924], [1.518, 5.007, 5.64], [0.704, 3.779, 6.36], [10.379, 8.66, 19.462], [1.447, 8.652, 15.46], [6.895, 6.2, 21.755], [10.395, 3.677, 21.565], [5.162, 6.14, 18.257], [8.644, 5.085, 22.047], [8.64, 8.964, 23.501], [8.735, 10.083, 19.9], [6.894, 3.676, 21.563], [8.546, 4.785, 19.825], [3.394, 6.2, 21.756], [5.124, 7.571, 19.659], [5.144, 5.086, 22.047], [1.643, -0.162, 22.033], [8.647, 6.525, 23.567], [10.422, 4.97, 18.139], [10.393, 0.957, 21.747], [6.867, 7.234, 17.84], [10.324, 7.482, 17.489], [7.248, 2.209, 17.7], [5.184, 4.841, 19.955], [5.142, 8.965, 23.504], [5.144, 6.524, 23.57], [5.061, 2.323, 19.372], [6.891, 8.928, 21.551], [5.142, 3.711, 23.516], [10.394, 6.203, 21.745], [5.142, 1.269, 23.561], [10.394, 8.931, 21.549], [6.895, 7.675, 23.137], [7.098, 3.57, 16.024], [6.711, 4.697, 17.943], [3.394, 8.926, 21.55], [8.524, 5.949, 18.104], [10.366, 3.444, 19.468], [1.687, 2.251, 19.733], [8.616, 2.257, 19.802], [1.643, 5.085, 22.046], [10.394, 7.673, 23.132], [1.645, 3.712, 23.518], [1.643, 1.269, 23.564], [4.551, 7.155, 13.533], [3.394, 7.674, 23.138], [3.393, 0.952, 21.745], [4.704, 5.473, 16.046], [6.884, 8.72, 19.364], [10.394, 2.419, 23.145], [6.894, 2.418, 23.143], [2.082, 5.434, 16.233], [3.453, 8.843, 19.337], [8.642, 3.711, 23.519], [6.878, 4.157, 14.108], [3.392, 3.676, 21.562], [3.213, 10.254, 17.844], [8.712, 7.536, 19.532], [5.142, -0.164, 22.031], [1.639, 6.524, 23.567], [6.893, 0.952, 21.749], [8.659, 0.88, 18.299], [3.399, 3.382, 19.555], [8.643, 1.269, 23.565], [6.824, 3.358, 19.477], [3.474, 7.402, 17.752], [1.576, 10.118, 19.861], [7.154, 10.03, 17.863], [1.642, 8.964, 23.503], [1.594, 0.916, 18.235], [8.644, -0.161, 22.032], [5.154, 10.027, 19.82], [1.668, 4.803, 19.913], [1.675, 6.014, 18.197], [3.394, 2.418, 23.141], [8.485, 5.015, 16.279], [3.475, 3.986, 16.253], [3.067, 3.651, 14.587], [5.088, 2.999, 16.311], [8.895, 5.563, 14.238], [6.978, 2.232, 12.774], [10.424, 9.965, 17.789], [3.35, 7.309, 15.443], [8.184, 2.059, 15.145], [9.022, 0.945, 13.005], [0.581, -0.11, 11.574], [3.464, 4.845, 18.176], [10.356, 2.033, 17.934], [4.114, 9.512, 12.499], [4.858, 4.927, 13.452], [10.314, 8.76, 16.031], [9.995, 4.534, 12.49], [5.246, 0.88, 17.644], [9.672, -0.098, 15.388], [1.48, 3.292, 12.938]]}, "run_times": ["melt and quench of 2 cells with the learned potential PET-MAD, 64 runs (164 atoms): 2,000 to 4,723 s each on 4 vCPUs (AMD EPYC, Intel Xeon).", "r²SCAN relaxation, 128 runs (164 atoms): 108 to 701 s each on 16 vCPUs (AMD EPYC, Intel Xeon).", "HSE06 single point, 4 runs (164 atoms): 412 to 460 s each on 16 vCPUs (AMD EPYC)."]}